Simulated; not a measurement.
{"formula": "LaMn2AmO6", "space_group": "Pmc2_1", "property": "effective masses", "method": {"name": "r²SCAN+U without spin–orbit coupling or phonons, as the bare bands' conductivity masses, averaged over each edge's carriers at 300 K", "program": "The DFT code and BoltzTraP2 26.3.1"}, "notes": ["A carrier's mass is the harmonic mean over directions.", "The distance to the next band is the least at one k-point, among the states within 0.1 eV of the edge.", "A density-of-states mass is that of one band with both spins which would hold as many carriers.", "The moments are held in their order, which a real crystal may have lost at 300 K. Another order, even of nearly the same energy, can halve or double a heavy mass.", "These masses can depend strongly on the U, and with the same U two codes differed by a quarter in one of our tests. Real carriers in such a crystal may hop as small polarons, which are left out.", "In reality an actinide's 5f bands are much changed by spin–orbit coupling and by correlation, which are left out, so the figures for any edge that is made of them are only a rough guide.", "Coordinates of k are in the reciprocal axes of the conventional cell.", "The remaining notes are on the crystal's structure and ground state.", "Nearly all the compounds of Am from which the hull is built are copies of like elements' compounds, so a missing competing phase is likelier than usual.", "A partly filled 5f shell has several states in r²SCAN, and a calculation can end in one that is up to 0.1 eV per atom above the lowest, with another gap and another ranking of the magnetic orders. In our tests against measurement, r²SCAN bound trivalent americium too weakly, by about 0.8 eV for each Am atom, and tetravalent by 0.4. So it can make americium divalent where it really isn't.", "The ground state's moments on americium are the spins alone, without the orbital moments that spin–orbit coupling brings. In trivalent americium, the usual kind, the orbital moment cancels the spin, so americium may really have no moment.", "r²SCAN puts the filled 5f levels of americium too high and the empty ones too low, so the real gap may be much wider than r²SCAN's, as it was by 1.5 to 2 eV in our tests of three dioxides.", "With spin–orbit coupling a gap in r²SCAN+U is usually too narrow, so it needn't be nearer the real one than the gap without.", "r²SCAN+U can choose the wrong magnetic order, or give one to a crystal that really has none."], "caution": "Some of these results are doubtful; see the notes after them.", "structure": {"cell": {"a": 7.644, "b": 5.471, "c": 5.82}, "sites": [["La", "2a", 0, 0.2398, 0], ["Mn", "4c", 0.2535, 0.2496, 0.4409], ["Am", "2b", 0.5, 0.2576, 0.878], ["O", "2a", 0, 0.3254, 0.4249], ["O", "2b", 0.5, 0.161, 0.4665], ["O", "4c", 0.2142, 0.037, 0.7582], ["O", "4c", 0.2948, 0.4624, 0.1213]], "relaxed_in": "r²SCAN+U (U = 1.7 eV on Mn)", "starting_structure": "a guess, made by putting other elements into another crystal's structure, with its cell estimated from like compounds, by learned potentials and a fit to DFT's volumes"}, "values": {"electron_mass_mₑ": 1.0, "electron_masses_by_direction_mₑ": {"along a": 0.44, "along b": 2.6, "along c": 3.1}, "electron_density_of_states_mass_mₑ": 1.0, "effective_density_of_conduction_states_at_300_K_per_cm3": 2.6e+19, "conduction_bottom_at": "Γ", "distance_to_the_next_conduction_band_of_its_spin_eV": 1.17, "distance_to_the_conduction_bottom_of_the_other_spin_eV": 0.61, "hole_mass_mₑ": 25, "hole_masses_by_direction_mₑ": {"along c": 17, "along b": 32, "along a": 32}, "hole_density_of_states_mass_mₑ": 18, "effective_density_of_valence_states_at_300_K_per_cm3": 1.9e+21, "valence_top_at": "near k = (0, 0.17, 0)", "distance_to_the_next_valence_band_of_its_spin_eV": 0.0, "distance_to_the_valence_top_of_the_other_spin_eV": 0.01}, "ground_state": {"method": "r²SCAN+U", "program": "dft", "energy_above_hull_meV_per_atom": 13, "magnetic_order": "ferrimagnetic"}, "notes_on_the_results": {"notes": ["Spin–orbit coupling, which is left out, takes much of r²SCAN+U's gap, so the real masses may be far from these, and even several times lighter.", "The gap of these bands, 0.12 eV, is well under HSE06's, 1.44, so their edges may be other states than the real ones, or have other shapes.", "The real crystal may be a metal, without these band edges."], "on_the_method": {"known_error": "We have no test on magnets or on bands as narrow as its holes', whose masses depend strongly on the functional and the U, and whose real carriers often hop as small polarons."}}, "run_times": {"this_property": ["r²SCAN+U single point with band energies, 7 runs (20 atoms, 392 k-points, spin-polarised): from 3.3 min (bands at 50 k-points) to 5.3 min (bands at 254 k-points) on 16 vCPUs (Intel Xeon), summing to 32 min.", "BoltzTraP2, band interpolation and Boltzmann transport (20 atoms, 11 bands, 543 irreducible k-points): 19 s on 4 vCPUs (Intel Xeon).", "Together these used 8.5 vCPU-hours."]}}